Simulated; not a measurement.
{"formula": "AgAlS2", "space_group": "I-42d", "property": "Raman spectrum", "method": {"name": "harmonic modes at Γ, from force constants, Born charges and Raman tensors by perturbation theory in r²SCAN, with Placzek's formula for a powder's areas at 532 nm and 300 K, off resonance", "program": "The DFT code, with our own scripts for the modes, their symmetries and their areas", "known_error": "In our tests on 40 insulators, half of 110 measured Raman lines were met within 1.4%, and nine in ten within 7%; the line of largest area was the one that is measured strongest in 8 of 10 crystals (whose spectra we took from memory), and no efficiency was set against a measured one."}, "notes": ["Strongest means of largest area. Widths aren't calculated, and a narrow line may stand taller.", "Stability away from Γ wasn't calculated.", "The remaining notes are on the crystal's structure and ground state.", "r²SCAN puts Cu's and Ag's filled d levels too high, so such a compound's gap is typically 0.6 to 1.1 eV too narrow, and can close."], "caution": "Some of these results are doubtful; see the notes after them.", "structure": {"cell": {"a": 5.731, "c": 10.342}, "sites": [["Ag", "4a", 0, 0, 0], ["Al", "4b", 0, 0, 0.5], ["S", "8d", 0.2952, 0.25, 0.125]], "relaxed_in": "r²SCAN", "starting_structure": "a measured one from the Crystallography Open Database"}, "values": {"lines_allowed_by_symmetry": 13, "strongest_line_cm-1": 293, "strongest_line_percent_of_area": 48, "strongest_line_efficiency_1e-9_per_cm_per_sr": 480, "total_efficiency_1e-9_per_cm_per_sr": 1000, "lines": [{"frequency_cm-1": 37, "symmetry": "E", "area_percent_of_strongest": null, "kinetic_energy_and_motion": "Ag 84%"}, {"frequency_cm-1": 76, "symmetry": "B2", "area_percent_of_strongest": 35, "kinetic_energy_and_motion": "Ag 42%, S 30%, Al 28%"}, {"frequency_cm-1": 115, "symmetry": "E", "area_percent_of_strongest": 25, "kinetic_energy_and_motion": "Ag 43%, S 33%, Al 24%"}, {"frequency_cm-1": 218, "symmetry": "E", "area_percent_of_strongest": 34, "kinetic_energy_and_motion": "S 75%, Al 18%"}, {"frequency_cm-1": 225, "symmetry": "B2", "area_percent_of_strongest": 12, "kinetic_energy_and_motion": "S 83%"}, {"frequency_cm-1": 293, "symmetry": "A1", "area_percent_of_strongest": 100, "kinetic_energy_and_motion": "S 100%"}, {"frequency_cm-1": 426, "symmetry": "E", "area_percent_of_strongest": "<1", "kinetic_energy_and_motion": "Al 71%, S 29%; stretches Al–S"}, {"frequency_cm-1": 440, "symmetry": "B2", "area_percent_of_strongest": "<1", "kinetic_energy_and_motion": "S 55%, Al 45%; stretches Al–S"}, {"frequency_cm-1": 441, "symmetry": "E", "area_percent_of_strongest": "<1", "kinetic_energy_and_motion": "S 52%, Al 48%; stretches Al–S"}], "other_lines_cm-1": [56, 215, 249, 415], "optical_modes_by_where_symmetry_allows_them": {"Raman": "A1 + 3B1", "Raman and infrared": "3B2 + 6E", "neither Raman nor infrared": "2A2"}, "mean_electronic_permittivity": 5.26}, "ground_state": {"method": "r²SCAN", "program": "dft", "energy_above_hull_meV_per_atom": 0, "magnetic_order": "none"}, "notes_on_the_results": {"notes": ["Of the 13 lines, 9 are described in full. What is described has about 98% of the area, and takes in every line above 50 cm⁻¹ that has 3% of the strongest one's area or more.", "Its lines under 50 cm⁻¹ aren't counted among the strongest, in the shares or in the efficiencies. They lie close to the laser's own line, and their areas go nearly as the inverse square of an unsure frequency. As calculated, and in percent of the strongest line above 50 cm⁻¹, the area is 3 at 37 cm⁻¹.", "With a least direct gap of only 2.52 eV in r²SCAN, the Raman strengths are rough, and in our test a gap of 1.2 eV gave ZnO the wrong strongest line. They grow fast as a gap narrows, so any error in the gap shows in them, and a laser of 2.33 eV that is near the real gap, or above it, gives other strengths, by resonance.", "Polar modes are given at their transverse frequencies, with only the Raman area that is scattered near those. Their longitudinal and oblique waves scatter at other frequencies, up to 492 cm⁻¹, and are left out of the lines, the total and the shares."]}, "run_times": {"this_property": ["r²SCAN DFPT Γ-point phonons, permittivity and Born charges with their ground state (8 atoms, 5×5×5 k-mesh, 6×6×6 k-mesh for the field's response in a reduced basis): 2.1 min on 16 vCPUs (AMD EPYC).", "r²SCAN DFPT Raman tensors and χ⁽²⁾ with their ground state (8 atoms, 4×4×4 k-mesh, 6×6×6 k-mesh for the field's response in a reduced basis): 2.4 min on 16 vCPUs (AMD EPYC).", "Together these used 72 vCPU-minutes."]}}